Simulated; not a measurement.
{"material": "amorphous Al₀.₆La₀.₄O₁.₅ on 4H-SiC", "family": "amorphous insulators on GaN and silicon carbide", "design": {"channel": "4H-SiC", "host": "Al", "guest": "La", "share": 0.4, "nitrogen": 0}, "what": "one periodic stack of amorphous Al₀.₆La₀.₄O₁.₅ and 4H-SiC(0001), with two interfaces", "formula": "Al24La16C120H24O72Si120", "method": "Quenched from the melt with the learned potential PET-MAD, and partly relaxed in r²SCAN with the channel's inner planes held. The barriers use this stack's line-up, HSE06 edges for the channel, and dielectric-dependent PBE0 edges for the vibrating glass. The channel is two mirrored halves, whose backs are capped with hydrogen and face each other across a gap.", "check_against_measurements": {"summary": "Barriers for holes were compared with 18 photoemission values from three groups, mostly of simple oxides on GaN. A change of insulator within one group's values was 0.63 eV off, against 1.03 eV for predicting no change, but among the metal oxides alone it was hardly better than predicting no change. Barriers for electrons failed the same check (1.6 eV off, no better than no change), and oxynitrides, the interface's own dipole and the other properties are unchecked.", "properties": {"barrier for holes": {"bar": "missed, with an error in a change of 0.63 eV, where 0.5 was allowed and predicting no change gives 1.03", "least_change_taken_as_resolved": "0.65 eV"}}, "failed": {"barrier for electrons": "an error in a change of 1.63 eV, against a bar of 0.50 and 1.60 for predicting no change"}}, "known_limit": "Against 12 measured cases on GaN and SiC, ten of this method's conduction edges were within about 0.8 eV, as often high as low. MgO's was about 3 eV too low, and that of an oxide of Al and Ti 1.5 eV too high. So a change in the barrier for electrons between insulators was no better than predicting none.", "caveats": ["By our own rule, a cell is partly crystallised if its cations' strongest Bragg peak is over half a perfect crystal's. Glassy ones have 0.15 to 0.4 of it, and some lie between.", "The hybrid's gaps of these glasses can miss those of real films by about 2 eV either way. Silica's is 9.9 eV against a measured 8.9 (Afanas'ev and Stesmans, 2000), and MgO's barriers on GaN are 2.3 eV for holes and 0.1 for electrons, against a measured 1.2 and 2.8 (Supardan and colleagues, 2019)."], "against_photoemission": "This very pair wasn't compared. In the check's Al₂O₃ on 4H-SiC, the insulator's conduction edge over the channel's valence edge is 0.82 eV below one group's measured value, and the barrier for holes is 0.71 eV above one group's measured value. This design may miss by another amount.", "quench_ps": 13.8, "partly_crystallised": false, "strongest_bragg_peak_of_the_cations": 0.199, "barriers_ev": {"electrons": 1.172, "holes": 2.016}, "r2scan_gap_at_one_k_point_ev": 2.551, "largest_force_left_ev_angstrom": 0.304, "structure_from_learned_potential": {"lattice_angstrom": [[9.228, 5.328, 0.0], [-9.228, 5.328, 0.0], [0.0, 0.0, 45.223]], "sites_fractional": [["Si", 0.9975, 0.5037, 0.6064], ["Si", 0.1615, 0.8312, 0.6055], ["Si", 0.0038, 0.0058, 0.6067], ["Si", 0.1639, 0.3423, 0.6082], ["Si", 0.3346, 0.6669, 0.6075], ["Si", 0.3337, 0.1671, 0.6039], ["Si", 0.4976, 0.4967, 0.6077], ["Si", 0.6683, 0.8378, 0.606], ["Si", 0.4939, 0.9992, 0.605], ["Si", 0.6658, 0.3298, 0.6063], ["Si", 0.8315, 0.6713, 0.6065], ["Si", 0.8341, 0.1681, 0.6064], ["C", 0.1681, 0.6672, 0.5928], ["C", 0.3289, 0.9985, 0.5909], ["C", 0.168, 0.1748, 0.5934], ["C", 0.3331, 0.5012, 0.5933], ["C", 0.4988, 0.8338, 0.593], ["C", 0.501, 0.3339, 0.5922], ["C", 0.6629, 0.6668, 0.5931], ["C", 0.8354, 0.0017, 0.5924], ["C", 0.6646, 0.1639, 0.5921], ["C", 0.8306, 0.502, 0.593], ["C", 0.9983, 0.8358, 0.5922], ["C", 0.9989, 0.3368, 0.5926], ["Si", 0.1672, 0.6666, 0.5506], ["Si", 0.3325, 0.9996, 0.5496], ["Si", 0.1666, 0.1687, 0.5507], ["Si", 0.3331, 0.5, 0.5509], ["Si", 0.4995, 0.833, 0.5505], ["Si", 0.5005, 0.3339, 0.5503], ["Si", 0.6658, 0.6664, 0.5508], ["Si", 0.8337, 0.0001, 0.5505], ["Si", 0.6663, 0.1662, 0.5503], ["Si", 0.8328, 0.5004, 0.5507], ["Si", 0.9994, 0.8337, 0.5504], ["Si", 0.0001, 0.334, 0.5506], ["C", 0.1667, 0.5, 0.5365], ["C", 0.3333, 0.8333, 0.5365], ["C", 0.1667, 1.0, 0.5365], ["C", 0.3333, 0.3333, 0.5365], ["C", 0.5, 0.6667, 0.5365], ["C", 0.5, 0.1667, 0.5365], ["C", 0.6667, 0.5, 0.5365], ["C", 0.8333, 0.8333, 0.5365], ["C", 0.6667, 1.0, 0.5365], ["C", 0.8333, 0.3333, 0.5365], ["C", 0.0, 0.6667, 0.5365], ["C", 0.0, 0.1667, 0.5365], ["Si", 0.1667, 0.5, 0.4946], ["Si", 0.3333, 0.8333, 0.4946], ["Si", 0.1667, 1.0, 0.4946], ["Si", 0.3333, 0.3333, 0.4946], ["Si", 0.5, 0.6667, 0.4946], ["Si", 0.5, 0.1667, 0.4946], ["Si", 0.6667, 0.5, 0.4946], ["Si", 0.8333, 0.8333, 0.4946], ["Si", 0.6667, 1.0, 0.4946], ["Si", 0.8333, 0.3333, 0.4946], ["Si", 0.0, 0.6667, 0.4946], ["Si", 0.0, 0.1667, 0.4946], ["C", 0.1667, 0.6667, 0.4807], ["C", 0.3333, 0.0, 0.4807], ["C", 0.1667, 0.1667, 0.4807], ["C", 0.3333, 0.5, 0.4807], ["C", 0.5, 0.8333, 0.4807], ["C", 0.5, 0.3333, 0.4807], ["C", 0.6667, 0.6667, 0.4807], ["C", 0.8333, 0.0, 0.4807], ["C", 0.6667, 0.1667, 0.4807], ["C", 0.8333, 0.5, 0.4807], ["C", 0.0, 0.8333, 0.4807], ["C", 0.0, 0.3333, 0.4807], ["Si", 0.1667, 0.6667, 0.4389], ["Si", 0.3333, 0.0, 0.4389], ["Si", 0.1667, 0.1667, 0.4389], ["Si", 0.3333, 0.5, 0.4389], ["Si", 0.5, 0.8333, 0.4389], ["Si", 0.5, 0.3333, 0.4389], ["Si", 0.6667, 0.6667, 0.4389], ["Si", 0.8333, 0.0, 0.4389], ["Si", 0.6667, 0.1667, 0.4389], ["Si", 0.8333, 0.5, 0.4389], ["Si", 0.0, 0.8333, 0.4389], ["Si", 0.0, 0.3333, 0.4389], ["C", 1.0, 0.5, 0.4252], ["C", 0.1667, 0.8333, 0.4252], ["C", 0.0, 0.0, 0.4252], ["C", 0.1667, 0.3333, 0.4252], ["C", 0.3333, 0.6667, 0.4252], ["C", 0.3333, 0.1667, 0.4252], ["C", 0.5, 0.5, 0.4252], ["C", 0.6667, 0.8333, 0.4252], ["C", 0.5, 1.0, 0.4252], ["C", 0.6667, 0.3333, 0.4252], ["C", 0.8333, 0.6667, 0.4252], ["C", 0.8333, 0.1667, 0.4252], ["Si", 1.0, 0.5, 0.3833], ["Si", 0.1667, 0.8333, 0.3833], ["Si", 0.0, 0.0, 0.3833], ["Si", 0.1667, 0.3333, 0.3833], ["Si", 0.3333, 0.6667, 0.3833], ["Si", 0.3333, 0.1667, 0.3833], ["Si", 0.5, 0.5, 0.3833], ["Si", 0.6667, 0.8333, 0.3833], ["Si", 0.5, 1.0, 0.3833], ["Si", 0.6667, 0.3333, 0.3833], ["Si", 0.8333, 0.6667, 0.3833], ["Si", 0.8333, 0.1667, 0.3833], ["C", 0.1667, 0.6667, 0.3693], ["C", 0.3333, 0.0, 0.3693], ["C", 0.1667, 0.1667, 0.3693], ["C", 0.3333, 0.5, 0.3693], ["C", 0.5, 0.8333, 0.3693], ["C", 0.5, 0.3333, 0.3693], ["C", 0.6667, 0.6667, 0.3693], ["C", 0.8333, 0.0, 0.3693], ["C", 0.6667, 0.1667, 0.3693], ["C", 0.8333, 0.5, 0.3693], ["C", 0.0, 0.8333, 0.3693], ["C", 0.0, 0.3333, 0.3693], ["H", 0.1667, 0.6667, 0.3457], ["H", 0.3333, 0.0, 0.3457], ["H", 0.1667, 0.1667, 0.3457], ["H", 0.3333, 0.5, 0.3457], ["H", 0.5, 0.8333, 0.3457], ["H", 0.5, 0.3333, 0.3457], ["H", 0.6667, 0.6667, 0.3457], ["H", 0.8333, 0.0, 0.3457], ["H", 0.6667, 0.1667, 0.3457], ["H", 0.8333, 0.5, 0.3457], ["H", 0.0, 0.8333, 0.3457], ["H", 0.0, 0.3333, 0.3457], ["Si", 0.0014, 0.5043, 0.0008], ["Si", 0.1644, 0.8365, 0.0001], ["Si", 0.0015, 0.0022, 0.0003], ["Si", 0.1632, 0.3355, 0.0001], ["Si", 0.3312, 0.6702, 0.0016], ["Si", 0.3288, 0.1724, 0.0013], ["Si", 0.4976, 0.4999, 0.0014], ["Si", 0.6621, 0.8361, 0.0006], ["Si", 0.4992, 0.008, 0.9983], ["Si", 0.6714, 0.3405, 0.0001], ["Si", 0.8332, 0.6691, 0.0017], ["Si", 0.8352, 0.1764, 0.9974], ["C", 0.1661, 0.6711, 0.0141], ["C", 0.3304, 0.0038, 0.0131], ["C", 0.1624, 0.1698, 0.0149], ["C", 0.3311, 0.5018, 0.0142], ["C", 0.4972, 0.8386, 0.0141], ["C", 0.5013, 0.3354, 0.0139], ["C", 0.6655, 0.669, 0.0141], ["C", 0.8332, 0.0047, 0.0116], ["C", 0.668, 0.1716, 0.0129], ["C", 0.8357, 0.5043, 0.0146], ["C", 0.9991, 0.8363, 0.0144], ["C", 0.9997, 0.3379, 0.0139], ["Si", 0.1667, 0.6675, 0.056], ["Si", 0.333, 0.0005, 0.0553], ["Si", 0.1655, 0.167, 0.0562], ["Si", 0.3327, 0.5001, 0.056], ["Si", 0.4995, 0.8346, 0.0557], ["Si", 0.5005, 0.3334, 0.0559], ["Si", 0.6664, 0.6671, 0.056], ["Si", 0.8334, 0.0014, 0.0549], ["Si", 0.667, 0.1674, 0.0551], ["Si", 0.8337, 0.5003, 0.0562], ["Si", 0.0001, 0.8342, 0.0561], ["Si", 0.9996, 0.3338, 0.0557], ["C", 0.1667, 0.5, 0.0695], ["C", 0.3333, 0.8333, 0.0695], ["C", 0.1667, 1.0, 0.0695], ["C", 0.3333, 0.3333, 0.0695], ["C", 0.5, 0.6667, 0.0695], ["C", 0.5, 0.1667, 0.0695], ["C", 0.6667, 0.5, 0.0695], ["C", 0.8333, 0.8333, 0.0695], ["C", 0.6667, 1.0, 0.0695], ["C", 0.8333, 0.3333, 0.0695], ["C", 0.0, 0.6667, 0.0695], ["C", 0.0, 0.1667, 0.0695], ["Si", 0.1667, 0.5, 0.1114], ["Si", 0.3333, 0.8333, 0.1114], ["Si", 0.1667, 1.0, 0.1114], ["Si", 0.3333, 0.3333, 0.1114], ["Si", 0.5, 0.6667, 0.1114], ["Si", 0.5, 0.1667, 0.1114], ["Si", 0.6667, 0.5, 0.1114], ["Si", 0.8333, 0.8333, 0.1114], ["Si", 0.6667, 1.0, 0.1114], ["Si", 0.8333, 0.3333, 0.1114], ["Si", 0.0, 0.6667, 0.1114], ["Si", 0.0, 0.1667, 0.1114], ["C", 0.1667, 0.6667, 0.1253], ["C", 0.3333, 0.0, 0.1253], ["C", 0.1667, 0.1667, 0.1253], ["C", 0.3333, 0.5, 0.1253], ["C", 0.5, 0.8333, 0.1253], ["C", 0.5, 0.3333, 0.1253], ["C", 0.6667, 0.6667, 0.1253], ["C", 0.8333, 0.0, 0.1253], ["C", 0.6667, 0.1667, 0.1253], ["C", 0.8333, 0.5, 0.1253], ["C", 0.0, 0.8333, 0.1253], ["C", 0.0, 0.3333, 0.1253], ["Si", 0.1667, 0.6667, 0.167], ["Si", 0.3333, 0.0, 0.167], ["Si", 0.1667, 0.1667, 0.167], ["Si", 0.3333, 0.5, 0.167], ["Si", 0.5, 0.8333, 0.167], ["Si", 0.5, 0.3333, 0.167], ["Si", 0.6667, 0.6667, 0.167], ["Si", 0.8333, 0.0, 0.167], ["Si", 0.6667, 0.1667, 0.167], ["Si", 0.8333, 0.5, 0.167], ["Si", 0.0, 0.8333, 0.167], ["Si", 0.0, 0.3333, 0.167], ["C", 1.0, 0.5, 0.1808], ["C", 0.1667, 0.8333, 0.1808], ["C", 0.0, 0.0, 0.1808], ["C", 0.1667, 0.3333, 0.1808], ["C", 0.3333, 0.6667, 0.1808], ["C", 0.3333, 0.1667, 0.1808], ["C", 0.5, 0.5, 0.1808], ["C", 0.6667, 0.8333, 0.1808], ["C", 0.5, 1.0, 0.1808], ["C", 0.6667, 0.3333, 0.1808], ["C", 0.8333, 0.6667, 0.1808], ["C", 0.8333, 0.1667, 0.1808], ["Si", 1.0, 0.5, 0.2227], ["Si", 0.1667, 0.8333, 0.2227], ["Si", 0.0, 0.0, 0.2227], ["Si", 0.1667, 0.3333, 0.2227], ["Si", 0.3333, 0.6667, 0.2227], ["Si", 0.3333, 0.1667, 0.2227], ["Si", 0.5, 0.5, 0.2227], ["Si", 0.6667, 0.8333, 0.2227], ["Si", 0.5, 1.0, 0.2227], ["Si", 0.6667, 0.3333, 0.2227], ["Si", 0.8333, 0.6667, 0.2227], ["Si", 0.8333, 0.1667, 0.2227], ["C", 0.1667, 0.6667, 0.2367], ["C", 0.3333, 0.0, 0.2367], ["C", 0.1667, 0.1667, 0.2367], ["C", 0.3333, 0.5, 0.2367], ["C", 0.5, 0.8333, 0.2367], ["C", 0.5, 0.3333, 0.2367], ["C", 0.6667, 0.6667, 0.2367], ["C", 0.8333, 0.0, 0.2367], ["C", 0.6667, 0.1667, 0.2367], ["C", 0.8333, 0.5, 0.2367], ["C", 0.0, 0.8333, 0.2367], ["C", 0.0, 0.3333, 0.2367], ["H", 0.1667, 0.6667, 0.2603], ["H", 0.3333, 0.0, 0.2603], ["H", 0.1667, 0.1667, 0.2603], ["H", 0.3333, 0.5, 0.2603], ["H", 0.5, 0.8333, 0.2603], ["H", 0.5, 0.3333, 0.2603], ["H", 0.6667, 0.6667, 0.2603], ["H", 0.8333, 0.0, 0.2603], ["H", 0.6667, 0.1667, 0.2603], ["H", 0.8333, 0.5, 0.2603], ["H", 0.0, 0.8333, 0.2603], ["H", 0.0, 0.3333, 0.2603], ["O", 0.2457, 0.9928, 0.836], ["O", 0.2938, 0.7677, 0.8062], ["Al", 0.9682, 0.23, 0.7128], ["La", 0.8652, 0.3456, 0.7838], ["Al", 0.1263, 0.5025, 0.665], ["O", 0.387, 0.3869, 0.8002], ["O", 0.6577, 0.0507, 0.7882], ["La", 0.2762, 0.9703, 0.8848], ["La", 0.3872, 0.6039, 0.7886], ["O", 0.5596, 0.7675, 0.8191], ["O", 0.8292, 0.6847, 0.6427], ["O", 0.3127, 0.1919, 0.9662], ["Al", 0.9796, 0.8202, 0.9432], ["Al", 0.8263, 0.5129, 0.9394], ["O", 0.7676, 0.0464, 0.8865], ["La", 0.6998, 0.9484, 0.747], ["O", 0.6075, 0.6774, 0.6896], ["Al", 0.1344, 0.6337, 0.8217], ["O", 0.9298, 0.2165, 0.7512], ["Al", 0.1667, 0.6729, 0.9411], ["O", 0.4881, 0.5024, 0.9652], ["O", 0.1797, 0.6378, 0.6962], ["O", 0.8736, 0.8566, 0.9156], ["O", 0.4687, 0.9921, 0.6417], ["O", 0.6954, 0.5338, 0.9171], ["La", 0.7174, 0.2566, 0.8627], ["O", 0.3419, 0.6582, 0.6453], ["O", 0.8465, 0.5261, 0.8654], ["O", 0.2971, 0.794, 0.9149], ["O", 0.8954, 0.637, 0.705], ["O", 0.8667, 0.3912, 0.9143], ["Al", 0.8455, 0.6302, 0.8342], ["O", 0.6564, 0.6914, 0.7514], ["O", 0.0104, 0.5124, 0.9635], ["O", 0.1267, 0.2201, 0.7117], ["O", 0.0224, 0.1929, 0.9182], ["Al", 0.2898, 0.6659, 0.8851], ["O", 0.0952, 0.9161, 0.7461], ["O", 0.8702, 0.9428, 0.7747], ["Al", 0.9191, 0.0314, 0.8963], ["O", 0.1413, 0.4758, 0.8099], ["O", 0.4924, 0.8499, 0.6926], ["O", 0.6907, 0.5579, 0.8132], ["O", 0.8266, 0.0535, 0.7019], ["O", 0.9817, 0.3858, 0.6953], ["O", 0.0174, 0.0178, 0.6429], ["Al", 0.2677, 0.9763, 0.7301], ["O", 0.1645, 0.3683, 0.646], ["La", 0.6931, 0.4872, 0.6758], ["La", 0.493, 0.2938, 0.9292], ["O", 0.3711, 0.141, 0.7507], ["O", 0.0828, 0.1254, 0.8128], ["La", 0.8796, 0.7044, 0.7657], ["O", 0.3269, 0.6629, 0.9641], ["O", 0.1356, 0.5245, 0.9128], ["O", 0.6659, 0.8452, 0.6428], ["O", 0.9986, 0.678, 0.9203], ["O", 0.1368, 0.6492, 0.863], ["O", 0.4893, 0.4799, 0.644], ["O", 0.1441, 0.8171, 0.9634], ["Al", 0.7022, 0.6932, 0.9031], ["O", 0.8506, 0.2022, 0.9618], ["O", 0.9621, 0.597, 0.8103], ["Al", 0.5151, 0.7415, 0.6656], ["O", 0.6634, 0.3149, 0.6423], ["O", 0.6346, 0.8178, 0.9649], ["Al", 0.5548, 0.3863, 0.8029], ["Al", 0.0801, 0.9861, 0.8341], ["La", 0.6677, 0.1222, 0.6749], ["Al", 0.5312, 0.5966, 0.7238], ["Al", 0.9998, 0.5525, 0.7134], ["O", 0.6908, 0.3699, 0.964], ["O", 0.6356, 0.3682, 0.769], ["Al", 0.5332, 0.2946, 0.7368], ["O", 0.03, 0.0434, 0.8668], ["O", 0.6332, 0.2723, 0.7088], ["Al", 0.1513, 0.1707, 0.9427], ["O", 0.3439, 0.5547, 0.8638], ["O", 0.2855, 0.0239, 0.6927], ["La", 0.7919, 0.9681, 0.823], ["O", 0.025, 0.9959, 0.9631], ["O", 0.6857, 0.728, 0.8665], ["O", 0.9302, 0.8192, 0.8266], ["O", 0.004, 0.5163, 0.6423], ["La", 0.8857, 0.8681, 0.6773], ["O", 0.3875, 0.6256, 0.7342], ["O", 0.8479, 0.67, 0.9651], ["La", 0.4206, 0.0087, 0.796], ["Al", 0.9884, 0.3333, 0.9359], ["La", 0.5756, 0.9517, 0.9197], ["Al", 0.309, 0.9862, 0.6564], ["La", 0.294, 0.2803, 0.6763], ["O", 0.3343, 0.1507, 0.6404], ["Al", 0.3435, 0.7465, 0.716], ["O", 0.4583, 0.8268, 0.8726], ["O", 0.4819, 0.4131, 0.7179], ["O", 0.3457, 0.8722, 0.7413], ["La", 0.1442, 0.3208, 0.844], ["O", 0.5367, 0.687, 0.9151], ["O", 0.5, 0.0215, 0.9629], ["Al", 0.5187, 0.7117, 0.8562], ["O", 0.8368, 0.1692, 0.6418], ["O", 0.1488, 0.3223, 0.9634], ["O", 0.978, 0.536, 0.7513], ["O", 0.5156, 0.1306, 0.8975], ["Al", 0.9885, 0.5556, 0.8903], ["O", 0.5649, 0.2471, 0.8244], ["O", 0.2458, 0.1362, 0.9138], ["Al", 0.4863, 0.6535, 0.9511], ["O", 0.1624, 0.8372, 0.6416], ["O", 0.8893, 0.2399, 0.8347], ["La", 0.1155, 0.1362, 0.7625]]}, "structure_after_r2scan": {"lattice_angstrom": [[9.228, 5.328, 0.0], [-9.228, 5.328, 0.0], [0.0, 0.0, 45.223]], "sites_fractional": [["Si", 0.9963, 0.5015, 0.6057], ["Si", 0.1596, 0.829, 0.6044], ["Si", 0.0019, 0.0037, 0.6074], ["Si", 0.1625, 0.3402, 0.6067], ["Si", 0.3318, 0.6645, 0.607], ["Si", 0.3342, 0.1655, 0.604], ["Si", 0.4939, 0.4935, 0.6067], ["Si", 0.6646, 0.8333, 0.6067], ["Si", 0.4954, 0.9972, 0.6044], ["Si", 0.6657, 0.3296, 0.6059], ["Si", 0.8287, 0.667, 0.6061], ["Si", 0.8329, 0.1656, 0.6063], ["C", 0.1666, 0.666, 0.5922], ["C", 0.3289, 0.9968, 0.5909], ["C", 0.1675, 0.1722, 0.5934], ["C", 0.3312, 0.5001, 0.5924], ["C", 0.4969, 0.8312, 0.5925], ["C", 0.4999, 0.3316, 0.5917], ["C", 0.661, 0.6642, 0.5928], ["C", 0.8331, 0.9986, 0.5929], ["C", 0.6642, 0.1631, 0.5919], ["C", 0.8302, 0.5001, 0.5923], ["C", 0.9964, 0.8338, 0.5921], ["C", 0.9968, 0.3343, 0.592], ["Si", 0.1671, 0.6664, 0.5504], ["Si", 0.3326, 0.9993, 0.5497], ["Si", 0.1666, 0.1683, 0.5508], ["Si", 0.3329, 0.5001, 0.5506], ["Si", 0.4992, 0.8324, 0.5505], ["Si", 0.5003, 0.3334, 0.5503], ["Si", 0.6654, 0.666, 0.5509], ["Si", 0.8333, 0.9993, 0.5509], ["Si", 0.6663, 0.1659, 0.5504], ["Si", 0.8327, 0.4999, 0.5506], ["Si", 0.9988, 0.8334, 0.5505], ["Si", 0.9996, 0.3335, 0.5505], ["C", 0.1667, 0.5, 0.5365], ["C", 0.3333, 0.8333, 0.5365], ["C", 0.1667, 1.0, 0.5365], ["C", 0.3333, 0.3333, 0.5365], ["C", 0.5, 0.6667, 0.5365], ["C", 0.5, 0.1667, 0.5365], ["C", 0.6667, 0.5, 0.5365], ["C", 0.8333, 0.8333, 0.5365], ["C", 0.6667, 1.0, 0.5365], ["C", 0.8333, 0.3333, 0.5365], ["C", 0.0, 0.6667, 0.5365], ["C", 0.0, 0.1667, 0.5365], ["Si", 0.1667, 0.5, 0.4946], ["Si", 0.3333, 0.8333, 0.4946], ["Si", 0.1667, 1.0, 0.4946], ["Si", 0.3333, 0.3333, 0.4946], ["Si", 0.5, 0.6667, 0.4946], ["Si", 0.5, 0.1667, 0.4946], ["Si", 0.6667, 0.5, 0.4946], ["Si", 0.8333, 0.8333, 0.4946], ["Si", 0.6667, 1.0, 0.4946], ["Si", 0.8333, 0.3333, 0.4946], ["Si", 0.0, 0.6667, 0.4946], ["Si", 0.0, 0.1667, 0.4946], ["C", 0.1667, 0.6667, 0.4807], ["C", 0.3333, 0.0, 0.4807], ["C", 0.1667, 0.1667, 0.4807], ["C", 0.3333, 0.5, 0.4807], ["C", 0.5, 0.8333, 0.4807], ["C", 0.5, 0.3333, 0.4807], ["C", 0.6667, 0.6667, 0.4807], ["C", 0.8333, 0.0, 0.4807], ["C", 0.6667, 0.1667, 0.4807], ["C", 0.8333, 0.5, 0.4807], ["C", 0.0, 0.8333, 0.4807], ["C", 0.0, 0.3333, 0.4807], ["Si", 0.1667, 0.6667, 0.4389], ["Si", 0.3333, 0.0, 0.4389], ["Si", 0.1667, 0.1667, 0.4389], ["Si", 0.3333, 0.5, 0.4389], ["Si", 0.5, 0.8333, 0.4389], ["Si", 0.5, 0.3333, 0.4389], ["Si", 0.6667, 0.6667, 0.4389], ["Si", 0.8333, 0.0, 0.4389], ["Si", 0.6667, 0.1667, 0.4389], ["Si", 0.8333, 0.5, 0.4389], ["Si", 0.0, 0.8333, 0.4389], ["Si", 0.0, 0.3333, 0.4389], ["C", 1.0, 0.5, 0.4252], ["C", 0.1667, 0.8333, 0.4252], ["C", 0.0, 0.0, 0.4252], ["C", 0.1667, 0.3333, 0.4252], ["C", 0.3333, 0.6667, 0.4252], ["C", 0.3333, 0.1667, 0.4252], ["C", 0.5, 0.5, 0.4252], ["C", 0.6667, 0.8333, 0.4252], ["C", 0.5, 1.0, 0.4252], ["C", 0.6667, 0.3333, 0.4252], ["C", 0.8333, 0.6667, 0.4252], ["C", 0.8333, 0.1667, 0.4252], ["Si", 1.0, 0.5, 0.3833], ["Si", 0.1667, 0.8333, 0.3833], ["Si", 0.0, 0.0, 0.3833], ["Si", 0.1667, 0.3333, 0.3833], ["Si", 0.3333, 0.6667, 0.3833], ["Si", 0.3333, 0.1667, 0.3833], ["Si", 0.5, 0.5, 0.3833], ["Si", 0.6667, 0.8333, 0.3833], ["Si", 0.5, 1.0, 0.3833], ["Si", 0.6667, 0.3333, 0.3833], ["Si", 0.8333, 0.6667, 0.3833], ["Si", 0.8333, 0.1667, 0.3833], ["C", 0.1667, 0.6667, 0.3693], ["C", 0.3333, 0.0, 0.3693], ["C", 0.1667, 0.1667, 0.3693], ["C", 0.3333, 0.5, 0.3693], ["C", 0.5, 0.8333, 0.3693], ["C", 0.5, 0.3333, 0.3693], ["C", 0.6667, 0.6667, 0.3693], ["C", 0.8333, 0.0, 0.3693], ["C", 0.6667, 0.1667, 0.3693], ["C", 0.8333, 0.5, 0.3693], ["C", 0.0, 0.8333, 0.3693], ["C", 0.0, 0.3333, 0.3693], ["H", 0.1667, 0.6667, 0.3457], ["H", 0.3333, 0.0, 0.3457], ["H", 0.1667, 0.1667, 0.3457], ["H", 0.3333, 0.5, 0.3457], ["H", 0.5, 0.8333, 0.3457], ["H", 0.5, 0.3333, 0.3457], ["H", 0.6667, 0.6667, 0.3457], ["H", 0.8333, 0.0, 0.3457], ["H", 0.6667, 0.1667, 0.3457], ["H", 0.8333, 0.5, 0.3457], ["H", 0.0, 0.8333, 0.3457], ["H", 0.0, 0.3333, 0.3457], ["Si", 0.0043, 0.5015, 0.001], ["Si", 0.1691, 0.8335, 0.0002], ["Si", 0.0046, 0.9976, 0.9997], ["Si", 0.1652, 0.3314, 0.9994], ["Si", 0.3354, 0.667, 0.001], ["Si", 0.3311, 0.1692, 0.0017], ["Si", 0.5008, 0.4966, 0.0009], ["Si", 0.6647, 0.8331, 0.9997], ["Si", 0.5035, 0.008, 0.9972], ["Si", 0.677, 0.3368, 0.0014], ["Si", 0.8362, 0.6652, 0.0015], ["Si", 0.8379, 0.1709, 0.9971], ["C", 0.1702, 0.6681, 0.014], ["C", 0.3343, 0.0017, 0.013], ["C", 0.1641, 0.1666, 0.0147], ["C", 0.3334, 0.4983, 0.0137], ["C", 0.5002, 0.8371, 0.0133], ["C", 0.5046, 0.3327, 0.0139], ["C", 0.6684, 0.6667, 0.0137], ["C", 0.8359, 0.0005, 0.0113], ["C", 0.6713, 0.1673, 0.0133], ["C", 0.8392, 0.5025, 0.0153], ["C", 0.0023, 0.8329, 0.0143], ["C", 0.002, 0.3344, 0.0136], ["Si", 0.1674, 0.667, 0.0559], ["Si", 0.3337, 0.0, 0.0553], ["Si", 0.1654, 0.1665, 0.056], ["Si", 0.3328, 0.4993, 0.0557], ["Si", 0.4999, 0.8346, 0.0552], ["Si", 0.501, 0.3331, 0.0558], ["Si", 0.6669, 0.6667, 0.0556], ["Si", 0.8337, 0.0004, 0.0547], ["Si", 0.6675, 0.1662, 0.0551], ["Si", 0.8345, 0.5002, 0.0564], ["Si", 0.0005, 0.8336, 0.0559], ["Si", 1.0, 0.3331, 0.0554], ["C", 0.1667, 0.5, 0.0695], ["C", 0.3333, 0.8333, 0.0695], ["C", 0.1667, 1.0, 0.0695], ["C", 0.3333, 0.3333, 0.0695], ["C", 0.5, 0.6667, 0.0695], ["C", 0.5, 0.1667, 0.0695], ["C", 0.6667, 0.5, 0.0695], ["C", 0.8333, 0.8333, 0.0695], ["C", 0.6667, 1.0, 0.0695], ["C", 0.8333, 0.3333, 0.0695], ["C", 0.0, 0.6667, 0.0695], ["C", 0.0, 0.1667, 0.0695], ["Si", 0.1667, 0.5, 0.1114], ["Si", 0.3333, 0.8333, 0.1114], ["Si", 0.1667, 1.0, 0.1114], ["Si", 0.3333, 0.3333, 0.1114], ["Si", 0.5, 0.6667, 0.1114], ["Si", 0.5, 0.1667, 0.1114], ["Si", 0.6667, 0.5, 0.1114], ["Si", 0.8333, 0.8333, 0.1114], ["Si", 0.6667, 1.0, 0.1114], ["Si", 0.8333, 0.3333, 0.1114], ["Si", 0.0, 0.6667, 0.1114], ["Si", 0.0, 0.1667, 0.1114], ["C", 0.1667, 0.6667, 0.1253], ["C", 0.3333, 0.0, 0.1253], ["C", 0.1667, 0.1667, 0.1253], ["C", 0.3333, 0.5, 0.1253], ["C", 0.5, 0.8333, 0.1253], ["C", 0.5, 0.3333, 0.1253], ["C", 0.6667, 0.6667, 0.1253], ["C", 0.8333, 0.0, 0.1253], ["C", 0.6667, 0.1667, 0.1253], ["C", 0.8333, 0.5, 0.1253], ["C", 0.0, 0.8333, 0.1253], ["C", 0.0, 0.3333, 0.1253], ["Si", 0.1667, 0.6667, 0.167], ["Si", 0.3333, 0.0, 0.167], ["Si", 0.1667, 0.1667, 0.167], ["Si", 0.3333, 0.5, 0.167], ["Si", 0.5, 0.8333, 0.167], ["Si", 0.5, 0.3333, 0.167], ["Si", 0.6667, 0.6667, 0.167], ["Si", 0.8333, 0.0, 0.167], ["Si", 0.6667, 0.1667, 0.167], ["Si", 0.8333, 0.5, 0.167], ["Si", 0.0, 0.8333, 0.167], ["Si", 0.0, 0.3333, 0.167], ["C", 1.0, 0.5, 0.1808], ["C", 0.1667, 0.8333, 0.1808], ["C", 0.0, 0.0, 0.1808], ["C", 0.1667, 0.3333, 0.1808], ["C", 0.3333, 0.6667, 0.1808], ["C", 0.3333, 0.1667, 0.1808], ["C", 0.5, 0.5, 0.1808], ["C", 0.6667, 0.8333, 0.1808], ["C", 0.5, 1.0, 0.1808], ["C", 0.6667, 0.3333, 0.1808], ["C", 0.8333, 0.6667, 0.1808], ["C", 0.8333, 0.1667, 0.1808], ["Si", 1.0, 0.5, 0.2227], ["Si", 0.1667, 0.8333, 0.2227], ["Si", 0.0, 0.0, 0.2227], ["Si", 0.1667, 0.3333, 0.2227], ["Si", 0.3333, 0.6667, 0.2227], ["Si", 0.3333, 0.1667, 0.2227], ["Si", 0.5, 0.5, 0.2227], ["Si", 0.6667, 0.8333, 0.2227], ["Si", 0.5, 1.0, 0.2227], ["Si", 0.6667, 0.3333, 0.2227], ["Si", 0.8333, 0.6667, 0.2227], ["Si", 0.8333, 0.1667, 0.2227], ["C", 0.1667, 0.6667, 0.2367], ["C", 0.3333, 0.0, 0.2367], ["C", 0.1667, 0.1667, 0.2367], ["C", 0.3333, 0.5, 0.2367], ["C", 0.5, 0.8333, 0.2367], ["C", 0.5, 0.3333, 0.2367], ["C", 0.6667, 0.6667, 0.2367], ["C", 0.8333, 0.0, 0.2367], ["C", 0.6667, 0.1667, 0.2367], ["C", 0.8333, 0.5, 0.2367], ["C", 0.0, 0.8333, 0.2367], ["C", 0.0, 0.3333, 0.2367], ["H", 0.1667, 0.6667, 0.2603], ["H", 0.3333, 0.0, 0.2603], ["H", 0.1667, 0.1667, 0.2603], ["H", 0.3333, 0.5, 0.2603], ["H", 0.5, 0.8333, 0.2603], ["H", 0.5, 0.3333, 0.2603], ["H", 0.6667, 0.6667, 0.2603], ["H", 0.8333, 0.0, 0.2603], ["H", 0.6667, 0.1667, 0.2603], ["H", 0.8333, 0.5, 0.2603], ["H", 0.0, 0.8333, 0.2603], ["H", 0.0, 0.3333, 0.2603], ["O", 0.2156, 0.9369, 0.8316], ["O", 0.3099, 0.7514, 0.8083], ["Al", 0.9721, 0.2316, 0.7159], ["La", 0.9109, 0.3692, 0.7858], ["Al", 0.1326, 0.5056, 0.6632], ["O", 0.3728, 0.3663, 0.8082], ["O", 0.603, 0.9575, 0.7846], ["La", 0.2791, 0.9607, 0.8812], ["La", 0.4011, 0.6052, 0.7926], ["O", 0.5801, 0.725, 0.8248], ["O", 0.8261, 0.6733, 0.6422], ["O", 0.3161, 0.1871, 0.9665], ["Al", 0.9939, 0.809, 0.9442], ["Al", 0.8448, 0.4959, 0.9415], ["O", 0.7802, 0.994, 0.8824], ["La", 0.6651, 0.8898, 0.7416], ["O", 0.5667, 0.6468, 0.6921], ["Al", 0.1442, 0.6322, 0.8245], ["O", 0.0101, 0.2713, 0.754], ["Al", 0.1808, 0.67, 0.9409], ["O", 0.4934, 0.4975, 0.9648], ["O", 0.1756, 0.6344, 0.6953], ["O", 0.8856, 0.8323, 0.9158], ["O", 0.4732, 0.9881, 0.6413], ["O", 0.7053, 0.4997, 0.919], ["La", 0.7075, 0.273, 0.8591], ["O", 0.3328, 0.6532, 0.645], ["O", 0.8686, 0.5302, 0.8666], ["O", 0.312, 0.7923, 0.9143], ["O", 0.8881, 0.6095, 0.6979], ["O", 0.8846, 0.3768, 0.9145], ["Al", 0.8044, 0.6212, 0.8428], ["O", 0.6297, 0.638, 0.7535], ["O", 0.0134, 0.5089, 0.9639], ["O", 0.0836, 0.1572, 0.7081], ["O", 0.0299, 0.1726, 0.9171], ["Al", 0.3015, 0.6538, 0.8863], ["O", 0.0567, 0.8775, 0.7384], ["O", 0.8547, 0.9238, 0.7709], ["Al", 0.9376, 0.005, 0.8957], ["O", 0.1459, 0.4644, 0.8152], ["O", 0.484, 0.843, 0.6938], ["O", 0.6901, 0.4948, 0.8174], ["O", 0.795, 0.0871, 0.713], ["O", 0.9933, 0.3797, 0.6942], ["O", 0.0221, 0.0164, 0.6433], ["Al", 0.2388, 0.9484, 0.7285], ["O", 0.1613, 0.3651, 0.6442], ["La", 0.6615, 0.4781, 0.6753], ["La", 0.5061, 0.253, 0.9329], ["O", 0.3293, 0.1096, 0.7492], ["O", 0.0604, 0.0934, 0.8138], ["La", 0.8676, 0.6849, 0.7697], ["O", 0.3329, 0.6578, 0.9634], ["O", 0.1537, 0.5208, 0.9135], ["O", 0.6503, 0.8327, 0.6427], ["O", 0.0129, 0.6668, 0.9212], ["O", 0.1529, 0.6457, 0.8647], ["O", 0.4767, 0.4706, 0.6426], ["O", 0.1554, 0.8135, 0.9635], ["Al", 0.7171, 0.6612, 0.907], ["O", 0.8545, 0.1884, 0.9613], ["O", 0.9846, 0.6013, 0.8077], ["Al", 0.5071, 0.7341, 0.6664], ["O", 0.6646, 0.3199, 0.6419], ["O", 0.637, 0.8136, 0.9639], ["Al", 0.5303, 0.3455, 0.8054], ["Al", 0.0603, 0.9497, 0.8333], ["La", 0.6725, 0.1298, 0.6751], ["Al", 0.4966, 0.5614, 0.7261], ["Al", 0.9924, 0.5363, 0.7109], ["O", 0.7067, 0.3589, 0.9658], ["O", 0.5828, 0.3123, 0.7705], ["Al", 0.4936, 0.2666, 0.7366], ["O", 0.0625, 0.0115, 0.8696], ["O", 0.5909, 0.2587, 0.7062], ["Al", 0.1629, 0.1608, 0.9424], ["O", 0.3525, 0.5303, 0.8676], ["O", 0.2569, 0.9904, 0.6906], ["La", 0.7743, 0.9635, 0.8193], ["O", 0.0319, 0.9875, 0.9628], ["O", 0.6898, 0.6514, 0.8688], ["O", 0.8973, 0.7939, 0.8254], ["O", 0.0079, 0.5171, 0.6413], ["La", 0.98, 0.8428, 0.6771], ["O", 0.3807, 0.6263, 0.7379], ["O", 0.8552, 0.6618, 0.9651], ["La", 0.4054, 0.9874, 0.793], ["Al", 0.9971, 0.3126, 0.936], ["La", 0.5956, 0.9464, 0.9166], ["Al", 0.3171, 0.9824, 0.6552], ["La", 0.2596, 0.256, 0.674], ["O", 0.3384, 0.1469, 0.6406], ["Al", 0.3328, 0.7367, 0.7168], ["O", 0.4769, 0.8021, 0.8739], ["O", 0.427, 0.3768, 0.7197], ["O", 0.32, 0.8535, 0.7416], ["La", 0.1874, 0.3078, 0.8427], ["O", 0.5582, 0.6748, 0.9144], ["O", 0.5088, 0.0308, 0.9616], ["Al", 0.5353, 0.6778, 0.8621], ["O", 0.8365, 0.1677, 0.6417], ["O", 0.1488, 0.3127, 0.9624], ["O", 0.9552, 0.5289, 0.7481], ["O", 0.528, 0.1142, 0.8949], ["Al", 0.0043, 0.5453, 0.8916], ["O", 0.5101, 0.1962, 0.8278], ["O", 0.2607, 0.1242, 0.9141], ["Al", 0.4932, 0.6469, 0.95], ["O", 0.1615, 0.8365, 0.641], ["O", 0.8369, 0.2132, 0.8292], ["La", 0.0953, 0.1075, 0.7612]]}, "definitions": "The barrier for holes is the channel's valence edge less the insulator's, and that for electrons is the insulator's conduction edge less the channel's. By our own rule, the glass's valence edge passes over one filled level for every 20 anions, which in oxides usually puts it 0.2 to 0.7 eV under the highest, and with nitrogen can put it further. Its conduction edge passes over up to as many empty levels that are spread over fewer than ten atoms.", "run_times": ["r²SCAN and HSE06 on the channel's crystal (8 atoms): 8 s on 16 vCPUs (Intel Xeon).", "melt, quench and vibrations of the glass with PET-MAD, 6 runs (105 atoms): 1,071 to 1,302 s each on 4 vCPUs (Intel Xeon).", "r²SCAN relaxation of the glass in the DFT code, 6 runs (105 atoms): 210 to 512 s each on 16 vCPUs (AMD EPYC, Intel Xeon).", "levels of the glass in the DFT code, once with HSE06 and twice with dielectric-dependent PBE0, 6 runs (105 atoms): 208 to 375 s each on 16 vCPUs (AMD EPYC).", "melt and quench of the insulator on the channel with PET-MAD, 10 runs (280 atoms): 1,265 to 1,733 s each on 16 vCPUs (AMD EPYC).", "r²SCAN relaxation of the stack in the DFT code, 10 runs (376 atoms): 306 to 637 s each on 16 vCPUs (Intel Xeon)."]}